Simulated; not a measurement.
{"formula": "Rb2TlCu2Cl6", "space_group": "P-1", "property": "magnetic ground state among collinear orders", "method": {"name": "r²SCAN+rVV10", "program": "dft", "known_error": "On oxides and halides that come out as metals without a U in our tests, it told rightly whether a magnet has a net moment or is an antiferromagnet in 25 of 44, and gave moments to 32 of 38 that have no magnetic order. Its competing phases and elements may have used any of our builds. Put on one zero, their energies agreed within 0.13 meV per atom in nine of ten, but about one magnetic run in fifty ended in another state."}, "notes": ["The moments are spins alone, and a site's is that within a sphere whose radius is about 0.4 of its atom's shortest bond.", "A label such as Cu1 counts that element's sites, in the structure's order.", "The values with spin–orbit coupling rest on a further run, with no atom moved and the spins started along c. All the others leave it out.", "r²SCAN binds monovalent Cu in halides too weakly against divalent Cu and the metal, by 0.3 to 0.5 eV for each Cu atom in our tests against measurement. So it makes the real CuCl, CuBr and CuI unstable, and halides with less Cu too stable.", "Without a U, r²SCAN+rVV10 can turn an insulating oxide or halide with moments into a metal.", "r²SCAN+rVV10 can give a metal moments that are too large, or that the real one lacks, and can choose the wrong order."], "caution": "Some of these results are doubtful; see the notes after them.", "values": {"magnetic_order": "ferromagnetic", "kind_of_order_is_decided_in_this_method": false, "net_moment_μB_per_formula_unit": 1.0, "magnetisation_T": 0.037, "site_moments_μB": {"Cu1": 0.29, "Cu2": 0.37, "Cl1": 0.03, "Cl4": 0.04, "Cl2": 0.04, "Cl6": 0.06, "Cl3": 0.04}, "spin_polarisation_at_fermi_level_percent": -100, "whole_band_gap_of_the_insulating_spin_eV": 3.91, "with_spin_orbit": {"sizes_of_spin_moments_μB": {"Cu": 0.32}, "net_spin_moment_μB_per_formula_unit": 0.99}, "without_it_on_the_same_k_points": {"sizes_of_spin_moments_μB": {"Cu": 0.33}, "net_spin_moment_μB_per_formula_unit": 1.0}}, "structure": {"cell": {"a": 7.705, "b": 8.231, "c": 11.289, "alpha": 77.25, "beta": 86.52, "gamma": 64.59}, "sites": [["Rb", "2i", 0.0317, 0.4055, 0.3165], ["Rb", "2i", 0.3128, 0.7958, 0.113], ["Tl", "2i", 0.3087, 0.9271, 0.6911], ["Cu", "2i", 0.1755, 0.2844, 0.0364], ["Cu", "2i", 0.3494, 0.7073, 0.4622], ["Cl", "2i", 0.0564, 0.7879, 0.8858], ["Cl", "2i", 0.0567, 0.7363, 0.4057], ["Cl", "2i", 0.2591, 0.1792, 0.8676], ["Cl", "2i", 0.3538, 0.972, 0.3728], ["Cl", "2i", 0.367, 0.3719, 0.1102], ["Cl", "2i", 0.4179, 0.5098, 0.6439]], "relaxed_in": "r²SCAN+rVV10", "starting_structure": "a guess, made by putting other elements into a known structure and scaling its cell"}, "ground_state": {"method": "r²SCAN+rVV10", "program": "dft", "energy_above_hull_meV_per_atom": 46}, "notes_on_the_results": {"notes": ["By their coarse meshes of k-points, the list's energies can be several meV off.", "The runs in the list of orders had another structure, spin state or filling of the orbitals than the ground state, so their energies don't measure the coupling of its spins.", "The polarisation is averaged over about 0.1 eV, and is negative since it favours the minority spin.", "The crystal's relaxation began in space group C2/m with 11 atoms in the primitive cell, and didn't keep that symmetry.", "The magnetic order is undecided, since an order that lay near or below parallel spins in rougher runs has no final run on this structure. The values are for the lowest that has one.", "This is the lowest state found from 26 collinear starts. The list's distances and energies, per Cu, are from rougher runs with fewer k-points, on one structure from earlier in the search, far from the final one. With the two compared states relaxed and with the full k-points, the best other state of short period (spins opposed in all of the pairs at 3.24 Å, all at 5.45 Å and all at 6.06 Å) lies 16.8 meV per Cu higher. An order that turns over less often, as with two layers up and two down, or unevenly, as with one spin in four, lies closer to parallel spins, at +13.8 meV per Cu with the full k-points, but isn't counted as the best other state. The list leaves out further states, from +6.4 up.", "Parallel spins gain 116 meV per Cu by a distortion that changes the crystal's symmetry, to which an opposed order led.", "Another order, which lay 1.2 meV per Cu above parallel spins in the rougher runs, has no final run on this state's structure. So their lead may be smaller.", "The ground state's Fermi level lies about 0.2 eV below a gap of about 3.2 eV, with 2 holes between them for every 22 atoms. It is a half-metal, with its gap in the majority spin."]}}